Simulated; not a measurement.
{"what": "Modifying a surface, as before an etch: added O, on bare InP(110)", "coverage": "6 O atoms in the cell, which is 4.1 per nm², or 1 for each (1×1) cell of the unreconstructed face", "series": "The coverage changes, through 1, 3, 6, 12, 18, 24 and 36 in the cell.", "method": "Plane-wave PAW DFT in our DFT code, with a smooth cutoff centred on 570 eV, a Γ-centred 3×3 mesh, a dipole correction, and Gaussian smearing of 0.02 eV, extrapolated to zero. Slabs and gases were relaxed in r²SCAN+rVV10. RPBE, rev-vdW-DF2 and HSE06 are single points on the r²SCAN+rVV10 structures and lattice, and of those only rev-vdW-DF2 has dispersion. The cell keeps the untreated lattice, so a modified layer can be strained. Energies have no zero-point, thermal or spin–orbit terms, and none is a barrier. Each slab's energy had a search for lower electronic states, spin-polarised ones included (a lighter one in HSE06). Each gas is the lowest of a few shapes, in each functional's own lowest spin, which needn't be the measured ground state.", "starting_surface": "In₃₀P₃₀, over 147.0 Å². The slab was cut from the bulk crystal, with 5 atomic layers and a bare, relaxed back. The lowest 2 are held.", "search": "Basin hopping with short anneals, on the learned potentials PET-MAD-XS and PET-MAD-S (1.6), which have no spin, tried 8,258 structures, with the added atoms on the surface, in its bonds and beneath it. From the lowest, 400 more were tried on another learned potential. The lowest structures on like materials and with other added elements were also tried here, first on a learned potential. The surface's own atoms could move, but none was added or lost. A structure didn't count if a molecule had come off, if two like added atoms had bonded, if one lay among the held atoms, or if it stood over 6 Å above the starting top. DFT calculated 20 of them and relaxed 7, with PET-MAD-S choosing the optimiser's steps. The lowest in this cell needn't be the real surface's form, nor one that it can reach.", "known_errors": "This kind's check against measurements passed for structures, and missed for energies and levels. In r²SCAN+rVV10, 25 bond lengths of adatoms on metals, Si and Ge were off by a mean 1.3% (0.03 Å), and the commonest site was right in all 30 layers, though for I on Ni(100) the lowest structure was a rebuilt one, and not the measured overlayer. It overbound H, O, Cl and I on metals by a mean 12% of the bond to the free atom (0.41 eV in 14 cases, against a mark of 8%), and by 28% in the four with a halogen. On those 14, rev-vdW-DF2 erred by 12% and RPBE by 5%. They take the lowest calculated coverage, which can be below the measured one. In r²SCAN+rVV10, eight changes of a work function, ionisation energy or electron affinity were off by a mean 38% (0.51 eV, against a mark of 25%), and 11 of 12 measured signs were right. The largest error was 87% (2.6 eV), for O on diamond, where the search found a rebuilt layer that the real surface needn't have. No binding energy was checked on a semiconductor. Against nine measured enthalpies of reactions among main-group gases, the bare electronic energies were off by a mean 2% (0.16 eV) in r²SCAN+rVV10, 8% in RPBE, 5% in rev-vdW-DF2 and 2% in HSE06. Against four of tungsten's fluorides, which also lack spin–orbit coupling, r²SCAN+rVV10 overbound by a mean 7% (0.9 eV). Removal energies haven't been checked against measurements, and aren't etch rates. They can jump by several eV between coverages, with how well the hole heals. Of about 1,600 whose remaining atoms another calculation also reached, a fifth were over 10% lower with the rest in its lowest known form. RPBE's removal energies can be far below the others'. In one test each on Si, TiN and HfO₂, relaxing the slabs in RPBE at its own volume raised them by 1, 5 and 19% (up to 0.65 eV), which closed under a fifth of that difference. A second search, twice as hard and from another seed, ended over 0.05 eV a cell above or below the first in 3 of 78 plain overlayers, and in 33 of 76 rebuilt layers. Those 33 differed by a median 3% of the mean reaction energy (0.04 eV), and four by over 10%. On the same structures and one k-point, VASP differed from our DFT code by a mean 0.7% in both 173 reaction energies (0.01 eV) and 100 removal energies (0.03 eV). Lower structures can still have been missed. A rebuilt layer's shift of levels depends on the structure that its search ended in, which all the methods share. In 76 such layers a second search moved it by a mean 22% (0.24 eV) in r²SCAN+rVV10, and by up to 2 eV, with a change of sign. It moved 78 plain overlayers' shifts by a mean 4%, and seven of those by 0.05 to 0.5 eV.", "lowest_structure_in_r²SCAN+rVV10": "Back bonds broken in the cell: 7. Added atoms that lie beneath a neighbour: 3. Atoms other than H, N, O, S and halogens that lie over 1.2 Å from the starting places that they best match: 1 In (up to 2.8 Å; 1 lifted by over 1.5 Å, and at most 2.2) and 1 P (up to 2.8 Å). New bonds among the surface's own atoms: 1 In–In and 1 P–P.", "reaction_energies_eV (negative is downhill)": [{"reaction": "1/2 O₂(g) → O(surface)", "mean_from_the_starting_surface": {"r²SCAN+rVV10": -3.08, "RPBE": -2.58, "rev-vdW-DF2": -2.97, "HSE06": -2.9}, "methods_on_its_sign": "they agree", "mean_from_3_to_6_in_the_cell": {"r²SCAN+rVV10": -3.29, "RPBE": -2.69, "rev-vdW-DF2": -3.15, "HSE06": -3.14}}, {"reaction": "O(g) → O(surface)", "mean_from_the_starting_surface": {"r²SCAN+rVV10": -5.91, "RPBE": -5.47, "rev-vdW-DF2": -6.05, "HSE06": -5.61}, "methods_on_its_sign": "they agree"}, {"reaction": "H₂O(g) → O(surface) + H₂(g)", "mean_from_the_starting_surface": {"r²SCAN+rVV10": -0.59, "RPBE": -0.22, "rev-vdW-DF2": -0.55, "HSE06": -0.28}, "methods_on_its_sign": "they agree"}], "taking_off_an_atom": {"about": "The energy to take one atom of the surface into the gas, alone or with ligands from within 5 Å. PET-MAD-S ranked up to 12 unlike atoms that have enough within that reach, mostly with only their own and the nearest others, and DFT relaxed what the easiest of those left behind. That had no further search, so each value is an upper bound on its reaction's energy in this cell. A lone atom was taken from a modified site. Bonds and moves are net changes, since a like atom can drop into the hole. Only these products were tried.", "from_this_surface": [{"leaves_as": "In(g)", "its_unpaired_electrons_in_r²SCAN+rVV10": 1, "energy_eV": {"r²SCAN+rVV10": 3.35, "RPBE": 2.58, "rev-vdW-DF2": 3.23, "HSE06": 3.02}, "methods_on_the_sign": "they agree", "bonds_cut": {"In–O": 1}, "net_bonds_gained_by_the_rest": {"In–O": 1}, "atoms_tried": 2, "largest_move_of_the_rest_Å": 0.85}, {"leaves_as": "InO(g)", "its_unpaired_electrons_in_r²SCAN+rVV10": 1, "energy_eV": {"r²SCAN+rVV10": 5.94, "RPBE": 4.66, "rev-vdW-DF2": 5.45, "HSE06": 5.67}, "methods_on_the_sign": "they agree", "bonds_cut": {"P–O": 1}, "net_bonds_gained_by_the_rest": {"In–O": 1}, "its_ligands": "It had 1 of its 1 ligand already.", "atoms_tried": 4, "largest_move_of_the_rest_Å": 0.69}, {"leaves_as": "PO(g)", "its_unpaired_electrons_in_r²SCAN+rVV10": 1, "energy_eV": {"r²SCAN+rVV10": 5.22, "RPBE": 3.75, "rev-vdW-DF2": 4.38, "HSE06": 4.86}, "methods_on_the_sign": "they agree", "bonds_cut": {"In–P": 3, "In–O": 1, "P–O": 1}, "net_bonds_gained_by_the_rest": {"In–In": 1}, "its_ligands": "It had none of its 1 ligand, and took 1 from other atoms.", "atoms_tried": 6, "largest_move_of_the_rest_Å": 2.87}], "from_the_starting_surface": [{"leaves_as": "In(g)", "its_unpaired_electrons_in_r²SCAN+rVV10": 1, "energy_eV": {"r²SCAN+rVV10": 5.54, "RPBE": 4.17, "rev-vdW-DF2": 4.62, "HSE06": 5.3}, "methods_on_the_sign": "they agree", "bonds_cut": {"In–P": 3}, "net_bonds_gained_by_the_rest": {"P–P": 2, "In–P": -2}, "atoms_tried": 2, "largest_move_of_the_rest_Å": 1.55, "with_the_rest_in_its_lowest_known_form": {"about": "Another calculation reached a lower structure of the remaining atoms, by taking InO off the surface with added O (1 in the cell). Getting there from this one may take several hops, which weren't calculated.", "energy_eV": {"r²SCAN+rVV10": 5.02, "RPBE": 3.9, "rev-vdW-DF2": 4.41, "HSE06": 4.75}}}]}, "the_modified_layer": {"about": "All in r²SCAN+rVV10, as means over each group. For the surface's own atoms, two numbers are the values before and after the modification. Bonds are judged by distance. A back bond joins two of the starting surface's atoms, other than H and terminal groups, and counts as broken once it's 25% longer or another atom has gone into it. ICOHP (more negative for a stronger covalent bond, and not a bond energy) and the bond order ICOBI come from our DFT code's own, still provisional projection, and compare only between bonds of the same elements. Bader's charges are left out where their basins are in doubt. Löwdin's depend on the projection, and show only trends.", "added_atoms": [{"atoms": "2 O, bonded to 1 In and 1 P", "height_over_those_Å": 0.72, "Bader_charge_e": -1.51, "Löwdin_charge_e": -0.77, "O–In": {"length_Å": 2.214, "range_Å": [2.17, 2.26], "ICOHP_eV": -3.2, "ICOBI": 0.43}, "O–P": {"length_Å": 1.508, "ICOHP_eV": -12.29, "ICOBI": 1.03}}, {"atoms": "1 O, bonded to 1 P", "height_over_those_Å": 1.02, "Bader_charge_e": -1.53, "Löwdin_charge_e": -0.76, "O–P": {"length_Å": 1.515, "ICOHP_eV": -11.78, "ICOBI": 1.04}}, {"atoms": "1 O, bonded to 2 P, with at least one of those over 0.6 Å above it", "height_over_those_Å": 0.05, "Bader_charge_e": -1.61, "Löwdin_charge_e": -0.74, "O–P": {"length_Å": 1.618, "ICOHP_eV": -8.78, "ICOBI": 0.69}}, {"atoms": "1 O, bonded to 1 In and 1 P, with at least one of those over 0.6 Å above it", "height_over_those_Å": 0.2, "Bader_charge_e": -1.52, "Löwdin_charge_e": -0.78, "O–In": {"length_Å": 2.175, "ICOHP_eV": -3.58, "ICOBI": 0.42}, "O–P": {"length_Å": 1.561, "ICOHP_eV": -10.54, "ICOBI": 0.85}}, {"atoms": "1 O, bonded to 1 P, with at least one of those over 0.6 Å above it", "height_over_those_Å": -0.66, "Bader_charge_e": -1.56, "Löwdin_charge_e": -0.79, "O–P": {"length_Å": 1.523, "ICOHP_eV": -11.45, "ICOBI": 0.99}}], "lowest_and_highest_added_atom_over_the_starting_top_Å": [-1.6, 1.32], "mean_distance_to_the_nearest_like_added_atom_Å": {"O": 2.49}, "the_surface's_atoms": [{"atoms": "2 In, bonded to 1 O of the added atoms", "rise_Å": 0.06, "Bader_charge_e": [0.9, 1.24], "change_of_Löwdin_charge_e": 0.31, "back_bonds_an_atom": {"before": 3.5, "kept": 2.5, "broken": 1.0}, "kept_back_bonds": {"to": "P", "length_Å": [2.543, 2.531], "ICOHP_eV": [-4.53, -4.75], "ICOBI": [0.803, 0.823]}}, {"atoms": "1 lifted In, bonded to 1 O of the added atoms", "rise_Å": 2.21, "Bader_charge_e": [0.87, 0.78], "change_of_Löwdin_charge_e": 0.11, "back_bonds_an_atom": {"before": 3.0, "kept": 0.0, "broken": 3.0}}, {"atoms": "1 P, bonded to 3 O of the added atoms", "rise_Å": -0.94, "Bader_charge_e": [-0.82, 2.94], "change_of_Löwdin_charge_e": 2.15, "back_bonds_an_atom": {"before": 3.0, "kept": 0.0, "broken": 3.0, "new": {"P": 1.0}}}, {"atoms": "1 P, bonded to 4 O of the added atoms", "rise_Å": 0.49, "Bader_charge_e": [-0.82, 3.86], "change_of_Löwdin_charge_e": 2.48, "back_bonds_an_atom": {"before": 3.0, "kept": 0.0, "broken": 3.0}}], "broken_back_bonds_in_the_cell": 7}, "levels_eV": {"about": "The edges are the highest filled and lowest empty levels on the mesh, from the vacuum over the top face. The whole slab's are often states of its untreated back, so the upper half's take only levels with a third or more of their weight above about the starting slab's middle, and can jump by 1 eV or more as a level crosses that share. They are a thin slab's, which may be surface states, and aren't the bulk's ionisation energy or electron affinity.", "edges": {"r²SCAN+rVV10": {"before": {"whole_slab": [-5.41, -4.01], "upper_half": [-5.41, -4.01]}, "after": {"whole_slab": [-5.4, -3.92], "upper_half": [-5.4, -3.92]}}, "HSE06": {"before": {"whole_slab": [-5.6, -3.83], "upper_half": [-5.6, -3.83]}, "after": {"whole_slab": [-5.58, -3.74], "upper_half": [-5.58, -3.74]}}}, "rise_of_the_vacuum_level_over_the_held_atoms'_potential": {"r²SCAN+rVV10": -0.01, "RPBE": -0.02, "rev-vdW-DF2": -0.01, "HSE06": -0.01}}, "other_structures": {"others_that_r²SCAN+rVV10_relaxed_to_within_0.01_to_0.2_eV_a_cell": 2}, "structure": {"about": "Relaxed in r²SCAN+rVV10, in Cartesian Å, and without its 24 deepest atoms.", "cell": [[12.486, 0.0, 0.0], [0.0, 11.772, 0.0], [0.0, 0.0, 28.0]], "added": ["O 11.27 1.68 12.10", "O 9.15 0.18 11.94", "O 1.19 11.61 10.86", "O 11.16 11.43 10.60", "O 9.69 1.65 10.07", "O 12.45 1.30 9.18"], "others": ["In 1.03 1.72 12.34", "P 10.32 0.87 11.27", "P 5.92 1.82 10.83", "P 10.41 7.52 10.81", "P 2.13 7.55 10.80", "P 6.27 7.53 10.76", "In 7.71 0.24 10.32", "In 0.03 6.34 10.15", "In 8.34 6.27 10.10", "In 4.19 6.29 10.10", "In 3.77 0.83 9.87", "P 0.07 11.71 9.84", "In 10.36 8.81 8.61", "In 2.09 2.73 8.58", "P 0.09 4.36 8.58", "In 6.22 8.85 8.55", "In 2.19 8.78 8.55", "In 6.22 3.01 8.55", "P 4.15 10.40 8.55", "P 8.29 10.35 8.52", "P 8.40 4.35 8.48", "In 10.54 2.85 8.47", "P 4.11 4.43 8.43", "P 0.05 10.18 8.31", "In 0.01 5.86 6.44", "P 10.41 7.40 6.43", "In 8.33 5.88 6.42", "P 6.22 1.53 6.41", "In 8.27 0.01 6.40", "P 6.26 7.41 6.40", "In 4.16 11.76 6.39", "P 2.08 7.39 6.39", "In 4.18 5.91 6.38", "P 10.38 1.46 6.36", "In 0.01 0.05 6.35", "P 2.09 1.49 6.33"]}, "run_times": ["r²SCAN+rVV10 relaxation of the starting surface in our DFT code, with other functionals' single points (60 atoms): 1,436 s on 16 vCPUs (AMD EPYC 9755).", "r²SCAN+rVV10 relaxations of a gas in our DFT code, with other functionals' single points, 7 runs (1 to 3 atoms): 29 to 1,389 s each on 8 vCPUs (AMD EPYC, Intel Xeon).", "relaxations with the treatment undone, on the learned potential PET-MAD-S (1.6): 32 s on 16 vCPUs (AMD EPYC).", "r²SCAN+rVV10 relaxations of the surfaces that products leave behind, in our DFT code, with other functionals' single points (59 atoms): 3,367 s on 16 vCPUs (AMD EPYC).", "HSE06 single points in our DFT code, from r²SCAN+rVV10's states (59 atoms): 3,872 s on 32 vCPUs (AMD EPYC 9755).", "basin hopping on the learned potentials PET-MAD-XS and PET-MAD-S (1.6), 2 runs (66 atoms): 777 to 953 s each on 16 vCPUs (AMD EPYC).", "random changes to structures, with no calculation, 2 runs: 4 s each on 4 vCPUs (AMD EPYC).", "relaxations with a learned potential, and not DFT, 6 runs (66 atoms): 1 to 31 s each on one shared H100.", "r²SCAN+rVV10 relaxations of a coverage's candidates in our DFT code, with other functionals' single points (66 atoms): 4,285 s on 16 vCPUs (Intel Xeon).", "r²SCAN+rVV10 relaxations of the surfaces that products leave behind, in our DFT code, with other functionals' single points (64 atoms): 7,753 s on 32 vCPUs (Intel Xeon).", "HSE06 single points in our DFT code, from r²SCAN+rVV10's states (66 atoms): 130 s on one H100."]}